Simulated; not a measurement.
{"formula": "Tl2InPaCl8", "space_group": "P2/m", "property": "refractive index and optical absorption", "method": {"name": "r²SCAN+rVV10 by independent particles, moved to HSE06's gap, without excitons, local fields, phonons or spin–orbit coupling", "program": "dft", "known_error": "In our tests on 54 crystals with direct gaps over 1.2 eV, it missed the refractive index measured below the gap by 3% on average, while Abbe numbers were about a quarter too high, and absorption near the edge was often only half the measured."}, "notes": ["The onsets share the error of HSE06's gap. In our three tests on gaps that end in an empty f level, HSE06 without spin–orbit coupling lay 0 to 1.1 eV above the measured optical gap.", "In our tests on five halides of Tl or Pb, HSE06's gap with the coupling was 0.4 to 1.0 eV narrower than the measured one.", "Coordinates of k are in the reciprocal axes of the conventional cell.", "The remaining notes are on the crystal's structure and ground state.", "Few compounds of Pa have been made, so a missing competing phase is likelier than usual.", "Where empty 5f levels set the gap, that in r²SCAN+rVV10 can be far narrower than a hybrid functional's, and we haven't tested it against measurement.", "With spin–orbit coupling a gap in r²SCAN+rVV10 is usually too narrow, so it needn't be nearer the real one than the gap without."], "caution": "Some of these results are doubtful; see the notes after them.", "structure": {"cell": {"a": 7.411, "b": 9.556, "c": 5.759, "beta": 106.54}, "sites": [["Tl", "2i", 0, 0.2247, 0], ["In", "1g", 0.5, 0, 0.5], ["Pa", "1h", 0.5, 0.5, 0.5], ["Cl", "2m", 0.2542, 0, -0.0334], ["Cl", "2n", 0.2904, 0.5, 0.0676], ["Cl", "4o", 0.2854, 0.3015, 0.5678]], "relaxed_in": "r²SCAN+rVV10", "starting_structure": "a calculated one from the Alexandria database"}, "values": {"refractive_index_at_long_wavelengths": 1.95, "electronic_permittivity": 3.79, "refractive_index_at_589_nm": 2.05, "refractive_index_at_589_nm_by_polarisation": {"at 23° from c": 1.95, "at 40° from a": 2.05, "along b": 2.16}, "birefringence_at_long_wavelengths": 0.124, "birefringence_at_589_nm": 0.214, "abbe_number": null, "onset_of_direct_absorption_at_1_per_μm_eV": 2.37, "onset_above_band_gap_eV": 0.4, "onset_of_direct_absorption_at_10_per_μm_eV": 4.38, "direct_absorption_at_589_nm_per_μm": 0.0092, "efficiency_of_an_ideal_solar_cell_0.5_μm_thick_by_direct_absorption_percent": 11.9}, "ground_state": {"method": "r²SCAN+rVV10", "program": "dft", "energy_above_hull_meV_per_atom": 100, "magnetic_order": "none"}, "notes_on_the_results": {"notes": ["Every transition is moved up by 1.02 eV, which makes the least direct gap 1.98 eV, as in HSE06. That is also its band gap, to within 0.02 eV.", "The transition across r²SCAN+rVV10's least direct gap, at the zone-boundary point k = (0.5, 0.5, −0.5), is forbidden or nearly so: its Kane energy 2|p|²/m is under 0.01 eV. No transition at that point up to 3.0 eV higher has a mean Kane energy of 1 eV.", "Direct absorption that is under 1 per μm, but can still matter in a thick piece, begins at the least direct gap of 1.98 eV.", "Some polarisation reaches 1 per μm at 2.30 eV, and at 2.85 eV all of them do, a spread of 0.54 eV. The first polarisation lies along b and the last at 11° from c, 90° apart.", "Up to 9 eV, the mean ε₂, smoothed by 0.1 eV, has peaks of 1.0 at 3.0 eV, 2.7 at 5.1 eV and 6.4 at 7.5 eV.", "Light of 589 nm lies above the direct gap, so the index there is the real part of a complex one, which we haven't tested and which can change fast with the wavelength. The mean index rises by 0.0681 from 656 to 486 nm, for an Abbe number of 15.5, which doesn't count, since the crystal absorbs at or near those wavelengths.", "The mean indices, the absorption, its onsets and the efficiency are from n and k averaged over the three principal polarisations, whose permittivities are the eigenvalues of the complex tensor. The electronic permittivity is the mean of those eigenvalues in the static limit, and so needn't be the mean index squared. At 589 nm the three polarisations have indices of 1.95, 2.05 and 2.16, and coefficients 4πk/λ of 0.02, 0.01 and under 0.01 per μm. The onsets that are given for single polarisations are for linear ones, which needn't be these. Where the polarisations differ much, a real film or powder can be far from their mean, depending on its grains' size and orientation.", "Sunlight (AM1.5G) offers 15.3 mA/cm² above the band gap of 1.97 eV, of which a film 500 nm thick on a mirror, with no reflection at its front, absorbs 7.8. With only the radiative loss of a perfect absorber with that gap, a film's efficiency would be 11.9%. That is as uncertain as the absorption near the edge.", "The shift exceeds the gap that it corrects, so the strength of the absorption near the edge is uncertain. Local fields would lower the index and the absorption most for light polarised perpendicular to its layers. In our tests on four layered semiconductors, that index less the one within the layers was 0.2 to 0.6 too high, so a large birefringence may be half the real one, and a small one many times too small or of the wrong sign. If p, d or f levels of Tl and Pa form a band edge, spin–orbit coupling mixes them, which can brighten a weak or forbidden transition, though not one that parity forbids, and can shrink the spread between polarisations. r²SCAN+rVV10 misplaces the f levels of Pa, so the transitions from or to them are unreliable.", "Spin–orbit coupling, which is left out, narrows the least direct gap by 0.13 eV, and may move the onsets by as much.", "The remaining notes are on the crystal's structure and ground state.", "The crystal's relaxation moved far from the starting structure."]}, "run_times": {"this_property": ["HSE06 single point with band energies (12 atoms, 40 k-points, bands at 4 k-points): 67 s on 32 vCPUs (AMD EPYC).", "r²SCAN+rVV10 single point with independent-particle optics (12 atoms, 80 k-points, 40-point k-mesh for the optics, 134 bands, k·p interpolation between the k-points): 22 s on 16 vCPUs (AMD EPYC).", "r²SCAN+rVV10 single point with independent-particle optics (12 atoms, 80 k-points, 1 k-point for the optics, 32 empty bands): 11 s on 16 vCPUs (AMD EPYC).", "Together these used 45 vCPU-minutes."]}}